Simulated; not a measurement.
{"formula": "Ti3Cu4Ge4", "space_group": "Immm", "property": "magnetic ground state among collinear orders", "method": {"name": "r²SCAN", "program": "dft", "known_error": "On metals with no moment on V to Ni or in an f shell in our tests, it told rightly whether a magnet has a net moment or is an antiferromagnet in 4 of 7, gave moments to 7 of 18 that have no magnetic order, and made weak magnets' moments several times too large. Its competing phases and elements may have used any of our builds. Put on one zero, their energies agreed within 0.13 meV per atom in nine of ten, but about one magnetic run in fifty ended in another state."}, "notes": ["The moments are spins alone, and a site's is that within a sphere whose radius is about 0.4 of its atom's shortest bond.", "A label such as Ti1 counts that element's sites, in the structure's order."], "caution": "Some of these results are doubtful; see the notes after them.", "values": {"magnetic_order": "ferromagnetic", "kind_of_order_is_decided_in_this_method": true, "net_moment_μB_per_formula_unit": 1.46, "magnetisation_T": 0.11, "site_moments_μB": {"Ti1": 0.44, "Ti2": 0.42}, "spin_polarisation_at_fermi_level_percent": -11, "list_of_orders": [{"order": "parallel spins", "energy_meV_per_magnetic_atom": 0}, {"order": "spins opposed in none of the Ti2–Ti2 pairs at 3.84 Å, all at 5.08 Å and none at 6.53 Å (0.3 μB on Ti)", "energy_meV_per_magnetic_atom": 8.9}, {"order": "spins opposed in all of the Ti2–Ti2 pairs at 3.84 Å, half at 5.08 Å and none at 6.53 Å (0.3 μB on only 2/3 of the Ti)", "energy_meV_per_magnetic_atom": 10.8}, {"order": "spins opposed in all of the Ti2–Ti2 pairs at 3.84 Å, half at 5.08 Å and all at 6.53 Å (0.3 μB on only 2/3 of the Ti)", "energy_meV_per_magnetic_atom": 12.0}]}, "structure": {"cell": {"a": 3.839, "b": 6.533, "c": 12.723}, "sites": [["Ti", "2a", 0, 0, 0], ["Ti", "4j", 0.5, 0, 0.3827], ["Cu", "8l", 0, 0.3038, 0.3249], ["Ge", "4h", 0, 0.2007, 0.5], ["Ge", "4i", 0, 0, 0.2176]], "relaxed_in": "r²SCAN", "starting_structure": "a calculated one from the Alexandria database"}, "ground_state": {"method": "r²SCAN", "program": "dft", "energy_above_hull_meV_per_atom": 68}, "notes_on_the_results": {"notes": ["By their coarse meshes of k-points, the list's energies can be several meV off.", "The polarisation is averaged over about 0.1 eV, and is negative since it favours the minority spin.", "DFT often gives a metal weak moments that the real one lacks, so this one's may not be real.", "This is the lowest state found from 13 collinear starts. The list's distances and energies, per Ti, are from rougher runs with fewer k-points, on the structure relaxed from parallel spins. With the two compared states relaxed and with the full k-points, the best other state lies 7.5 meV per Ti higher. The list leaves out the state without moments, which lies at +19.9."]}}